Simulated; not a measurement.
{"formula": "K6Br5Cl", "space_group": "C2/m", "property": "spin–orbit splittings at the band edges", "method": {"name": "r²SCAN with spin–orbit coupling", "program": "dft", "known_error": "In our tests on 11 semiconductors with no atom heavier than tellurium, r²SCAN's split-off energies were typically 5% under the measured ones (in Carrier and Wei, arXiv:cond-mat/0403409), while its gaps are usually too narrow, and its spin splittings have had only one test against measurement (Sakano et al., arXiv:1205.3005)."}, "notes": ["The bands, and so the gap, were made self-consistent with spin–orbit coupling, with no atom moved.", "The crystal has an inversion, which with time reversal keeps every level twofold, so no band's spins are split.", "The remaining notes are on the crystal's structure and ground state.", "The gap of a halide in r²SCAN+rVV10 is typically 25 to 35% too narrow, by our tests."], "values": {"r²SCAN_gap_without_the_coupling_eV": 5.22, "r²SCAN_gap_with_the_coupling_eV": 5.07, "valence_top_at": "Γ", "conduction_bottom_at": "Γ", "valence_spin_splitting_meV": 0, "valence_spin_splitting_coefficient_α_eV_Å": 0, "conduction_spin_splitting_meV": 0, "conduction_spin_splitting_coefficient_α_eV_Å": 0}, "structure": {"cell": {"a": 7.95, "b": 13.768, "c": 7.948, "beta": 109.48}, "sites": [["K", "4i", 0.2567, 0, 0.7462], ["K", "8j", 0.2446, 0.3372, 0.7456], ["Br", "2a", 0, 0, 0], ["Br", "4g", 0, 0.3313, 0], ["Br", "4h", 0, 0.1664, 0.5], ["Cl", "2d", 0, 0.5, 0.5]], "relaxed_in": "r²SCAN+rVV10", "starting_structure": "a calculated one from the Alexandria database"}, "ground_state": {"method": "r²SCAN+rVV10", "program": "dft", "energy_above_hull_meV_per_atom": 2, "magnetic_order": "none"}, "notes_on_the_results": {"notes": ["Without the coupling, the valence edge at Γ has three levels within 4.2 meV. With it, the second pair of levels there lies 4.9 meV lower than the first, and the third 393 meV lower. The closest fit to one threefold level has a split-off energy of 391 meV. That doesn't count as a value, since without the coupling another level lies 332 meV lower, and the coupling here may be strong enough to mingle the two.", "Without the coupling, the conduction edge isn't a threefold level that lies clear of the other bands, so it gets no split-off energy."]}, "run_times": {"this_property": ["r²SCAN single point, 2 runs (12 atoms): 9 s (3×3×3 k-mesh) and 13 s (96 k-points) on 4 vCPUs (AMD EPYC).", "r²SCAN single point with band energies (12 atoms, 3×3×3 k-mesh, bands at 80 k-points): 16 s on 16 vCPUs (AMD EPYC).", "r²SCAN single point with band energies (12 atoms, 3×3×3 k-mesh, bands at 5 k-points): 6 s on 4 vCPUs (AMD EPYC).", "r²SCAN+SOC single point with band energies (12 atoms, 3×3×3 k-mesh, with a search for the band edges over many further k-points): 13 s on 16 vCPUs (AMD EPYC).", "Together these used 9.6 vCPU-minutes."]}}